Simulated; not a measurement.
{"formula": "Pb", "space_group": "Fm-3m", "property": "sound speeds, the Debye temperature, and rough estimates of the thermal conductivity", "method": {"name": "Christoffel's equation for sound, starting from the crystal as relaxed in r²SCAN", "program": "dft", "run_in": "r²SCAN", "by_quantity": ["Debye temperature, longitudinal speed of sound, transverse speed of sound: r²SCAN, from the elastic constants"], "in_general": "The elastic constants, from strained cells in the ground state's own method, give the speeds and the Debye temperature. Cahill's model gives the conductivity of a glass, and Slack's formula a rough one for the crystal, with no scattering calculated and the anharmonicity guessed from Poisson's ratio. In our test on 51 measured crystals, with r²SCAN's elastic constants, Slack's was typically off by a factor of 2.6, either way. The ground state's own program gives the stresses. Our own scripts fit the elastic constants to them, and apply the published formulas."}, "structure": {"cell": {"a": 4.997}, "sites": [["Pb", "4a", 0, 0, 0]], "relaxed_in": "r²SCAN", "starting_structure": "a measured one from the Crystallography Open Database"}, "values": {"longitudinal_sound_speed_of_a_polycrystal_in_km/s": 2.31, "shear_sound_speed_of_a_polycrystal_in_km/s": 0.99, "Debye_mean_of_the_sound_speeds_in_km/s": 1.1, "highest_sound_speed_in_any_direction_in_km/s": 2.47, "lowest_sound_speed_in_any_direction_in_km/s": 0.7, "acoustic_impedance_of_a_polycrystal_in_MRayl": 25.4, "Debye_temperature_from_the_elastic_constants_in_K": 104, "least_lattice_thermal_conductivity_at_300_K_by_Cahill's_model_in_W/(m_K)": 0.24, "lattice_thermal_conductivity_at_300_K_by_Slack's_formula_in_W/(m_K)": null}, "notes_on_the_results": {"notes": ["Sound, from the elastic constants by the DFT code's r²SCAN: in a polycrystal 2.31 km/s lengthwise and 0.99 in shear, from a bulk modulus of 44.3 GPa, a shear modulus of 10.8 GPa and a density of 11.03 g/cm³. Its acoustic impedance is 25.4 MRayl.", "The three waves' speeds in km/s are 2.16, 1.25 and 1.25 along a. Over all directions they range from 0.70 to 2.47.", "Debye temperature: 104 K, from a mean speed of 1.10 km/s, which is over the single crystal's directions and weights the slowest waves most.", "Cahill's model gives 0.24 W/(m K) at 300 K for the conductivity that its lattice would have as a glass, which is roughly the least that it could have.", "In r²SCAN it is a metal, whose electrons carry and scatter heat, so Slack's estimate is left out."]}, "run_times": {"this_calculation": ["r²SCAN relaxation in a fixed cell for the elastic constants, 2 runs (1 atom, 23×23×23 k-mesh, 1 step): 4 to 7 s each on 16 vCPUs (AMD EPYC)."]}}